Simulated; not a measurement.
{"property": "core-level binding energies and their shifts (XPS)", "surface": "Ir(111), with a quarter layer of O in fcc hollows (2×2)", "species": "O3 (ozone), after a reaction on the surface. It is split into O2 (bonded to the surface's Ir) and O (bonded to the surface's Ir). Within the adsorbate 1 O–O bond opened.", "structure_from": "r²SCAN+rVV10 in our DFT code relaxed it, after a search with a learned potential. That search was for the whole adsorbate and met this product on the way, so other products may lie lower, and the barrier to it wasn't calculated. In that functional it lies at -4.63 eV from the clean slab and the free adsorbate.", "series": ["Core levels of the products of the adsorption of oxidants on Ir(111), with a quarter layer of O in fcc hollows (2×2), changing the oxidant", "Core levels of the products of the adsorption of O3 on metals with adsorbed O, changing the metal, with its usual cover of O"], "slab": "The slab was cut from the bulk crystal, with 4 atomic layers. The lowest 2 are held at the bulk's places. Here its cell has 64 Ir and 7 O in all, on 1.02 nm², which makes 0.98 of the added species per nm².", "definition": "A binding energy is the energy that takes one electron out of that atom's core shell, with the other electrons relaxed and the nuclei held, as in the main line of an X-ray photoelectron spectrum (XPS). It counts from the Fermi level. For a shift from a gas, the clean face's work function is added. A shift is this line less the other, so that a positive one is a higher binding energy. Its initial-state part is the change in the depth of the shell's Kohn–Sham level without a hole, and its final-state part is the rest, which is negative where the hole is better screened. Satellites, multiplets and vibrations are left out.", "method": "Plane-wave PAW DFT in VASP 6.6.1, in r²SCAN, RPBE and PBEsol, all on that one structure, with a cutoff of 450 eV, real-space projectors, Gaussian smearing of 0.15 eV, a shifted 3×3 mesh, and the Coulomb kernel cut off across the vacuum. The PAW files are Ir and O. Each energy is the difference of two self-consistent total energies, with and without the hole (ΔSCF). The hole is spherical and has no spin, and the rest of the core is frozen. The runs have no spin. The electron goes to the Fermi level. Our own classical correction, for a charge and its mirror image with the calculated dipole, takes out the repulsion of the hole's periodic images. Charges are Bader's, from critic2, and count the hole's own. They're only a rough guide to a shift, since a hole makes its atom's basin swell, and the border between two atoms of one element moves easily. So a species' gain of Bader electrons overstates what the hole draws from the slab, most of all where its atom is bonded to the surface. A bond here is a distance within about 0.4 Å of the sum of two covalent radii.", "scale": "The calculation gives only differences, so each functional is made to match one measured line of each element, which no shift depends on: O 1s at 539.9 eV in H2O gas (as given by Ozaki et al., 2016); Ir 4f7/2 at 60.8 eV from the Fermi level in iridium (as given by the X-Ray Data Booklet).", "known_errors": "Our lab check was on faces of metals, clean and with atoms or small molecules. r²SCAN missed 19 measured shifts of the substrate's own top atoms by 0.07 eV on average, or 20% of their mean size (RPBE by 0.06 eV and PBEsol by 0.06 eV), and by 0.1 at most, and had the right sign in 15 of the 15 of 0.2 eV or more. It missed 34 binding energies by 0.20 eV on average, or 0.05% (RPBE by 0.26 eV and PBEsol by 0.27 eV), and by 0.7 at most. In a change of those from one species or surface to another it missed by 0.29 eV, or 23% of the changes' mean size. That met our own marks. On the molecules by which we chose the PAW files, r²SCAN's shifts differed on average from those of all-electron PySCF, whose whole core relaxes, by 0.03 eV for O (2%; 8 molecules; 0.05 eV in the final-state part alone). No all-electron calculation has tested the frozen core of Ir. In tests on Al, Cu or Ru, a line moved by 0.02 eV on average and 0.07 at most with the holes twice as far apart, at the same coverage (6 holes, in PBEsol); by 0.01 eV on average and 0.02 at most with a finer k-mesh (6 holes, in PBEsol); by 0.04 eV on average and 0.14 at most with a cutoff of 600 eV and exact projectors (6 holes, in r²SCAN). At the top of a tall species the holes' distance moved one by 0.11 eV. No thicker slab of a metal was tested. No shift of a surface species from a free molecule was checked against measurements, and such a one also has the error of the face's vacuum level. The lines are for this coverage, and include the field of the species in the other cells. In three PBEsol tests outside metals, a quarter of the coverage moved a line by 0.14 to 0.37 eV, or 14 to 27% of the species' change to the vacuum level. A line also depends on its structure: bonds 0.02 Å shorter moved one molecule's Hf 4f by 0.22 eV.", "substrate": {"about": "Its own lines are of a hole in a supercell of 64 atoms of the bulk crystal, at the slab's calculated lattice. The scales' crystals have lattices of their own, so even a pure metal's line can differ a little from the one that sets its scale.", "binding_energy_eV": {"Ir 4f7/2": {"r²SCAN": 60.81, "RPBE": 60.81, "PBEsol": 60.81}}, "clean_face's_work_function_eV": {"r²SCAN": 5.71, "RPBE": 5.47, "PBEsol": 5.73}, "work_function_with_the_species_in_r²SCAN_eV": 6.05}, "lines": [{"line": "O 1s", "atom": "O1", "which_is": "O, bonded to 3 Ir of the surface", "atoms_like_it_with_itself": 1, "bond_lengths_ang": {"surface Ir": [2.01, 2.04, 2.05]}, "height_over_the_clean_face's_outermost_heavy_atom_ang": 0.1, "binding_energy_eV": {"r²SCAN": 530.07, "RPBE": 530.23, "PBEsol": 530.44}, "shifts": [{"from": "free O3's O bonded to O", "eV": {"r²SCAN": -5.97, "RPBE": -5.88, "PBEsol": -5.6}, "initial-state_part_in_r²SCAN_eV": -0.6, "final-state_part_in_r²SCAN_eV": -5.37}], "in_r²SCAN": {"bader_charge_without_and_with_the_hole_e": [-0.74, -0.6], "species'_gain_of_bader_electrons_with_the_hole": 0.87, "correction_for_the_hole's_images_already_included_eV": 0.0}}, {"line": "O 1s", "atom": "O2", "which_is": "O in O2, bonded to O, and to 2 Ir of the surface", "atoms_like_it_with_itself": 1, "bond_lengths_ang": {"O": [1.42], "surface Ir": [2.14, 2.14]}, "height_over_the_clean_face's_outermost_heavy_atom_ang": 0.5, "binding_energy_eV": {"r²SCAN": 531.22, "RPBE": 531.34, "PBEsol": 531.55}, "shifts": [{"from": "free O3's O bonded to O", "eV": {"r²SCAN": -4.82, "RPBE": -4.76, "PBEsol": -4.49}, "initial-state_part_in_r²SCAN_eV": 0.46, "final-state_part_in_r²SCAN_eV": -5.28}], "in_r²SCAN": {"bader_charge_without_and_with_the_hole_e": [-0.38, -0.33], "species'_gain_of_bader_electrons_with_the_hole": 0.87, "correction_for_the_hole's_images_already_included_eV": 0.0}}, {"line": "O 1s", "atom": "O3", "which_is": "O in O2, bonded to O, and to Ir of the surface", "atoms_like_it_with_itself": 1, "bond_lengths_ang": {"O": [1.42], "surface Ir": [1.99]}, "height_over_the_clean_face's_outermost_heavy_atom_ang": 0.7, "binding_energy_eV": {"r²SCAN": 530.61, "RPBE": 530.72, "PBEsol": 530.89}, "shifts": [{"from": "free O3's O bonded to O", "eV": {"r²SCAN": -5.43, "RPBE": -5.39, "PBEsol": -5.15}, "initial-state_part_in_r²SCAN_eV": -0.57, "final-state_part_in_r²SCAN_eV": -4.86}], "in_r²SCAN": {"bader_charge_without_and_with_the_hole_e": [-0.35, -0.28], "species'_gain_of_bader_electrons_with_the_hole": 0.84, "correction_for_the_hole's_images_already_included_eV": 0.0}}, {"line": "Ir 4f7/2", "atom": "Ir4", "which_is": "surface Ir bonded to O and 9 Ir, and to O of the species", "atoms_like_it_with_itself": 4, "bond_lengths_ang": {"O": [2.05], "Ir": "2.64 to 2.87", "species O": [2.04]}, "height_over_the_clean_face's_outermost_heavy_atom_ang": -1.2, "binding_energy_eV": {"r²SCAN": 61.0, "RPBE": 61.0, "PBEsol": 61.0}, "shifts": [{"from": "the substrate's own line", "eV": {"r²SCAN": 0.2, "RPBE": 0.19, "PBEsol": 0.19}, "initial-state_part_in_r²SCAN_eV": 0.15, "final-state_part_in_r²SCAN_eV": 0.05}], "in_r²SCAN": {"bader_charge_without_and_with_the_hole_e": [0.46, 0.28], "range_of_the_like_atoms'_initial-state_shifts_from_this_one_eV": [0.0, 0.05], "correction_for_the_hole's_images_already_included_eV": 0.0}}, {"line": "Ir 4f7/2", "atom": "Ir5", "which_is": "surface Ir bonded to 9 Ir, and to O of the species", "atoms_like_it_with_itself": 2, "bond_lengths_ang": {"Ir": "2.68 to 2.76", "species O": [2.01]}, "height_over_the_clean_face's_outermost_heavy_atom_ang": -1.2, "binding_energy_eV": {"r²SCAN": 60.47, "RPBE": 60.49, "PBEsol": 60.5}, "shifts": [{"from": "the substrate's own line", "eV": {"r²SCAN": -0.33, "RPBE": -0.32, "PBEsol": -0.31}, "initial-state_part_in_r²SCAN_eV": -0.36, "final-state_part_in_r²SCAN_eV": 0.03}], "in_r²SCAN": {"bader_charge_without_and_with_the_hole_e": [0.21, 0.04], "range_of_the_like_atoms'_initial-state_shifts_from_this_one_eV": [0.0, 0.11], "correction_for_the_hole's_images_already_included_eV": 0.0}}], "agreement_of_the_functionals": {"shifts_whose_sign_they_agree_on": 5, "shifts_whose_sign_they_disagree_on": 0, "their_mean_span": "0.20 eV, or 6% of the shifts' mean size"}, "clean_face's_top_atoms'_binding_energies_in_r²SCAN_eV": ["O bonded to 3 Ir, 0.0 Å deep: 530.22", "Ir bonded to O and 9 Ir, 1.2 Å deep: 60.71", "Ir bonded to 9 Ir, 1.3 Å deep: 60.08", "Ir bonded to 12 Ir, 3.4 Å deep: 60.88"], "structure": {"about": "In Å, with z along the outward normal. The atoms with lines are numbered, and the rest of the species and the slab's nearest atoms follow.", "cell_ang": [[10.844, 0.0, 0.0], [-5.422, 9.391, 0.0], [0.0, 0.0, 19.0]], "atoms": ["O1 0.00 0.00 0.00", "O2 5.87 -0.26 0.40", "O3 4.65 0.45 0.55", "Ir4 1.44 0.69 -1.27", "Ir5 -1.30 0.76 -1.32", "Ir 4.11 0.76 -1.34", "Ir 0.10 -1.61 -1.26", "O 1.41 2.39 -0.13", "Ir 5.55 -1.59 -1.25", "Ir 6.86 0.64 -1.27", "Ir 2.72 -1.61 -1.33", "Ir -2.70 1.53 -3.51", "Ir 1.37 -0.79 -3.54", "Ir -2.59 3.16 -1.32", "Ir 0.01 1.55 -3.58", "Ir 2.73 1.53 -3.53", "Ir -0.02 3.17 -1.33", "Ir -1.34 -0.79 -3.58", "Ir -2.70 -1.62 -1.33", "O -1.35 -2.44 -0.08", "Ir 2.82 3.16 -1.33", "O 4.08 -2.42 -0.09", "O -4.03 2.37 -0.17", "Ir 5.39 3.17 -1.33"]}, "run_times": ["the ground state of a slab in VASP, in PBEsol and then RPBE and then r²SCAN (71 atoms): 2,628 s on 16 vCPUs (AMD EPYC).", "a core hole of a slab in VASP, in PBEsol and then RPBE and then r²SCAN, 5 runs (71 atoms): 2,044 to 2,829 s each on 16 vCPUs (AMD EPYC)."]}